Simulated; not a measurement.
{"formula": "TmAgPb", "space_group": "P-62m", "property": "band gap", "method": {"name": "HSE06, without phonons or spin–orbit coupling", "program": "our DFT code", "known_error": "In our tests HSE06 closed several narrow gaps, of up to 0.3 eV, and an optical one of 0.75 eV. A zero can also be false where the real crystal has a lower symmetry."}, "notes": ["The remaining notes are on the crystal's structure and ground state.", "A real form can lie above another if it is made at high pressure or temperature. DFT can also misrank two forms, as r²SCAN puts rutile above anatase, and hcp Co above bcc.", "Tm is calculated as trivalent, with its 4f electrons held in the core, so their moment and levels are left out. Its PAW file is pslibrary's, regenerated with an added f projector that was set by agreement with VASP.", "The ground state's values with spin–orbit coupling are our DFT code's without it, plus the changes that VASP finds in r²SCAN, since our DFT code can't add it with our PAW files that hold 4f electrons in the core."], "caution": "Some of these results are doubtful; see the notes after them.", "structure": {"cell": {"a": 7.436, "c": 4.475}, "sites": [["Tm", "3f", 0.4275, 0, 0], ["Ag", "3g", 0.7527, 0, 0.5], ["Pb", "1a", 0, 0, 0], ["Pb", "2d", "1/3", "2/3", 0.5]], "relaxed_in": "r²SCAN", "starting_structure": "a calculated one from the Materials Project"}, "values": {"band_gap_eV": 0.0}, "ground_state": {"method": "r²SCAN", "program": "our DFT code", "energy_above_hull_meV_per_atom": 22, "band_gap_eV": 0.0, "band_gap_with_spin_orbit_eV": 0.0, "magnetic_order_without_4f_moments": "none"}, "notes_on_the_results": {"notes": ["The valence and conduction bands overlap, by at least 0.50 eV.", "With spin–orbit coupling a gap may open where bands touch or cross.", "The remaining notes are on the crystal's structure and ground state.", "The crystal lies 22 meV per atom above another structure of this formula, one built by analogy with a form of HoAgPb, in space group P6_3mc."]}, "run_times": {"this_property": ["Our DFT code, HSE06 single point with band energies (9 atoms, 96 k-points, bands at 6 k-points): 2.8 min on 16 vCPUs (AMD EPYC)."]}}